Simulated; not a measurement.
{"formula": "C12H8N4O9", "space_group": "P-1", "property": "Bader charges", "method": {"name": "r²SCAN+rVV10, with Bader's analysis of the density", "program": "our DFT code", "known_error": "In our tests on over 100 crystals, our DFT code's and VASP's mean charges of an element differed by 0.01 e in the median, and by about 0.3 e at most, in perchlorates, where our DFT code's match a calculation with all the electrons."}, "notes": ["Sites are numbered by element in the order of the structure's list, and are given only where an element's atoms differ by 0.05 e or more.", "A Bader charge is not an oxidation state: in a salt it's usually smaller, and in an alloy it also counts how the atoms share the space.", "Our own script averages the atoms' charges, and gives any maximum of the density on a bond between two like atoms of a non-metal or metalloid to those atoms.", "The remaining notes are on the crystal's structure and ground state.", "In a crystal of molecules, the gap in r²SCAN+rVV10 was typically 35 to 45% narrower than by G₀W₀ in our tests."], "caution": "The crystal's structure or ground state is in some doubt; see the notes after the results.", "values": {"mean_charges_e": {"C": 0.39, "H": 0.28, "O": -0.74, "N": -0.08}, "charges_of_unlike_sites_e": {"C1": 0.04, "C2": 0.31, "C3": 0.26, "C4": 0.06, "C5": -0.01, "C6": 0.48, "C7": 0.05, "C8": 0.99, "C9": 0.03, "C10": 0.25, "C11": 1.73, "C12": 0.5, "H1": 0.2, "H2": 0.14, "H3": 0.16, "H4": 0.2, "H5": 0.15, "H6": 0.54, "H7": 0.66, "H8": 0.2, "O1": -0.49, "O2": -0.52, "O3": -0.49, "O4": -0.48, "O5": -1.23, "O6": -0.47, "O7": -0.49, "O8": -1.23, "O9": -1.22, "N1": 0.32, "N2": 0.36, "N3": -1.35, "N4": 0.36}, "mean_basin_volumes_Å3": {"C": 9.0, "H": 4.2, "O": 16.2, "N": 8.7}}, "structure": {"cell": {"a": 7.971, "b": 7.584, "c": 11.621, "alpha": 91.21, "beta": 93.22, "gamma": 112.35}, "sites": [["C", "2i", 0.0334, 0.2633, 0.0218], ["C", "2i", 0.1029, 0.2062, 0.9275], ["C", "2i", 0.1345, 0.3071, 0.1263], ["C", "2i", 0.1503, 0.788, 0.4576], ["C", "2i", 0.2095, 0.9811, 0.487], ["C", "2i", 0.2193, 0.6761, 0.5209], ["C", "2i", 0.2763, 0.2026, 0.9348], ["C", "2i", 0.312, 0.2973, 0.1441], ["C", "2i", 0.3389, 0.0585, 0.5793], ["C", "2i", 0.3728, 0.2428, 0.0397], ["C", "2i", 0.4018, 0.2648, 0.6135], ["C", "2i", 0.4073, 0.9418, 0.6391], ["H", "2i", 0.0995, 0.7283, 0.9865], ["H", "2i", 0.0517, 0.7239, 0.3859], ["H", "2i", 0.1595, 1.0734, 0.438], ["H", "2i", 0.1826, 0.5255, 0.5028], ["H", "2i", 0.3327, 0.1643, 0.8604], ["H", "2i", 0.3964, 0.6714, 0.6549], ["H", "2i", 0.4283, 0.5375, 0.2874], ["H", "2i", 0.5101, -0.0087, 0.71], ["O", "2i", 0.0531, 0.5547, 0.803], ["O", "2i", 0.0636, 0.0969, 0.7388], ["O", "2i", 0.1015, 0.3457, 0.3201], ["O", "2i", 0.1638, 0.8669, 0.1843], ["O", "2i", 0.3293, 0.3666, 0.5725], ["O", "2i", 0.3521, 0.6919, 0.0356], ["O", "2i", 0.406, 0.8518, 0.8802], ["O", "2i", 0.4119, 0.3448, 0.2366], ["O", "2i", 0.5407, 0.3219, 0.6907], ["N", "2i", 0.0064, 0.8575, 0.1793], ["N", "2i", 0.0561, 0.3705, 0.2208], ["N", "2i", 0.3445, 0.7554, 0.6087], ["N", "2i", 0.4489, 0.7666, 0.9578]], "relaxed_in": "r²SCAN+rVV10", "starting_structure": "a measured one from the Crystallography Open Database"}, "ground_state": {"method": "r²SCAN+rVV10", "program": "our DFT code", "energy_above_hull_meV_per_atom": 484, "magnetic_order": "none"}, "notes_on_the_results": {"notes": ["The remaining notes are on the crystal's structure and ground state.", "The crystal's relaxation moved far from the starting structure.", "Its volume ends 9% smaller and its cell's b ends 6% shorter than in the measured structure from which it began. The calculation leaves out thermal and zero-point expansion."]}, "run_times": {"this_property": ["Our DFT code, r²SCAN+rVV10 single point with Bader charges (66 atoms, 75 k-points): 48 s on 16 vCPUs (AMD EPYC)."]}}